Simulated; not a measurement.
{"formula": "AcNpTiO6", "space_group": "P312", "property": "relaxed structure and formation energy", "method": {"name": "r²SCAN", "program": "dft", "known_error": "On compounds of Pa to Cm in our tests, with or without rVV10, it missed over 50 measured formation enthalpies by 0.07 to 0.08 eV per atom and 147 volumes by 2.2% on average."}, "notes": ["A learned potential took the relaxation's first steps, and DFT finished it. No distortion of lower symmetry was looked for, except any that an order of spins or orbitals brings, so the crystal may be unstable against one.", "The values with spin–orbit coupling rest on a further run, with no atom moved and the spins started along c. All the others leave it out. With Pa to Cm we haven't tested the coupling's effect on the formation energy against measurement, and it can differ much between functionals and between programs.", "The hull is built from a list of measured and predicted phases of these elements, in the same method. Most of those were relaxed by a learned potential and then loosely by DFT, which in a few left the potential's cell as it was.", "In our tests the cohesive energies of 22 transition metals missed by 0.4 eV per atom on average, and a compound carries its elements' errors in proportion.", "In our tests the cohesive energies of Th to Cm missed by up to 1 eV per atom.", "Our list of phases has no other structure of this formula, so none was compared.", "A partly filled 5f shell has several states in r²SCAN, and a calculation can end in one that is up to 0.1 eV per atom above the lowest, with another gap and another ranking of the magnetic orders.", "The moments on neptunium are the spins alone, without the orbital moment, which opposes the spin and is usually as large or larger. The real moments on neptunium, and their order, may be quite different, or they may vanish.", "Actinium and neptunium have no stable isotopes, so this crystal is radioactive.", "With spin–orbit coupling a gap in r²SCAN is usually too narrow, so it needn't be nearer the real one than the gap without.", "r²SCAN can choose the wrong magnetic order, or give one to a crystal that really has none."], "caution": "Some of these results are doubtful; see the notes after them.", "values": {"formation_energy_eV_per_atom": -3.446, "energy_above_hull_meV_per_atom": 67, "cohesive_energy_eV_per_atom": 6.74, "band_gap_eV": 0.81, "gap_is_direct": false, "least_direct_gap_eV": 0.9, "density_g_per_cm3": 7.37, "volume_Å3_per_atom": 15.22, "magnetic_order": "ferromagnetic", "kind_of_order_is_decided_in_this_method": false, "net_moment_μB_per_formula_unit": 2.0, "formation_energy_with_spin_orbit_eV_per_atom": -3.46, "band_gap_with_spin_orbit_eV": 0.5, "dimensions_of_bonding": 3, "is_polar": false, "nearest_neighbours_Å": {"Ti–O": 1.98, "Np–O": 2.13, "Ac–O": 2.55}, "neighbours": {"Ac": "6 O at 2.55 Å [AcO₆ octahedron, angles 88 to 95°]", "Np": "6 O at 2.13 Å [NpO₆ octahedron, angles 76 to 95°]", "Ti": "6 O at 1.98 Å [TiO₆ octahedron, angles 83 to 94°]", "O": "1 Ti at 1.98 Å, 1 Np at 2.13 Å and 1 Ac at 2.55 Å"}, "shortest_distances_of_other_pairs_Å": {"Np–Ti": 3.16}, "lowest_mixture_of_other_formulas": [{"formula": "Ac2Ti2O7", "space_group": "Cmc2_1", "share_of_atoms": 0.611, "formation_energy_eV_per_atom": -3.639, "structure_is_by_analogy": true}, {"formula": "Np2O5", "space_group": "C2/c", "share_of_atoms": 0.389, "formation_energy_eV_per_atom": -3.315, "structure_is_from": "the Materials Project"}], "energy_above_that_mixture_meV_per_atom": 67}, "structure": {"cell": {"a": 5.476, "c": 5.276}, "sites": [["Ac", "1a", 0, 0, 0], ["Np", "1d", "1/3", "2/3", 0.5], ["Ti", "1f", "2/3", "1/3", 0.5], ["O", "6l", 0.3827, 0.0206, 0.2904]], "relaxed_in": "r²SCAN", "before_relaxation": {"source": "a calculated one from the Alexandria database", "space_group": "P312", "cell": {"a": 5.502, "c": 5.3}, "sites": [["Ac", "1a", 0, 0, 0], ["Np", "1d", "1/3", "2/3", 0.5], ["Ti", "1f", "2/3", "1/3", 0.5], ["O", "6l", 0.3783, 0.0181, 0.2913]]}}, "notes_on_the_results": {"notes": ["Another state ties with parallel spins, which are shown by convention.", "Through its 6 O, Ac shares corners with 6 Np and 6 Ti. Through its 6 O, Np shares edges with 3 Ti, and corners with 6 Ac. Through its 6 O, Ti shares edges with 3 Np, and corners with 6 Ac.", "The formation energy is relative to fcc Ac, α-Np, ω-Ti (lower in r²SCAN than its usual form) and O₂ molecules.", "The magnetic order is undecided, since the lowest states are too close to rank with confidence.", "The gap depends on the order: in r²SCAN and on the same k-points, another state, with opposed spins and no net moment, has a gap that is 0.07 eV wider.", "The band gap is indirect, from A to M. Both edges of the gap belong to the majority spin. The least direct gap within one spin lies at M. r²SCAN puts the filled 5f levels of neptunium too high and the empty ones too low, so the real gap may be much wider than r²SCAN's, as it was by 1.5 to 2 eV in our tests of three dioxides.", "A run with spin–orbit coupling can settle in several states, so it was started both afresh and from the saved density of a run without the coupling. The start from the density gives the values with the coupling, since it ended 106 meV per Np atom below the fresh start, which had a gap of 0.16 eV. These starts can't rule out a still lower state. Each run that read the density was on the DFT code, and its time includes a repeat of the run that saved it."]}, "run_times": {"relaxation_and_ground_state": ["The learned potential PET-OMat, first guess at the structure, which DFT may not use (9 atoms): 5 s on 4 vCPUs (AMD EPYC).", "r²SCAN single point, 11 runs: from 8 s (9 atoms, 96 k-points, light settings) to 2.1 min (18 atoms, 48 k-points, spin-polarised, light settings) on 4 vCPUs (Intel Xeon), summing to 11 min.", "r²SCAN single point, 9 runs (spin-polarised): from 10 s (18 atoms, 48 k-points, light settings) to 73 s (36 atoms, 24 k-points, light settings) on 16 vCPUs (Intel Xeon), summing to 5.7 min.", "r²SCAN relaxation (9 atoms, 150 k-points, spin-polarised, 6 steps): 22 s on 16 vCPUs (AMD EPYC).", "r²SCAN single point with band energies (9 atoms, 392 k-points, bands at 118 k-points, spin-polarised): 32 s on 16 vCPUs (Intel Xeon).", "r²SCAN single point with band energies, 2 runs (9 atoms, spin-polarised): 43 s (96 k-points, bands at 14 k-points) and 94 s (392 k-points, bands at 21 k-points) on 4 vCPUs (Intel Xeon).", "r²SCAN+SOC single point with band energies, 2 runs (9 atoms, 96 k-points): 41 s (bands at 14 k-points) and 51 s (with a search for the band edges over many further k-points) on 16 vCPUs.", "r²SCAN+SOC single point with band energies, 2 runs (9 atoms, 96 k-points): 4.8 min (with a search for the band edges over many further k-points) and 5.5 min (bands at 14 k-points) on 4 vCPUs (Intel Xeon).", "Together these used 3.8 vCPU-hours."]}}